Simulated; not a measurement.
{"material": "amorphous Ge₃₀In₂₉Sn₂₉Zn₁₂ oxide", "nominal_atomic_percent": {"Ge": 10.97, "In": 10.6, "O": 63.44, "Sn": 10.6, "Zn": 4.39}, "how_its_cells_were_made": "The learned potential PET-MAD-S 1.6 cooled 6 melts of about 100 atoms (starting temperature 3500 to 3900 K) at 77 to 87 K/ps, with its pressure corrected to DFT's, to 45% of their starting temperature, and then to 300 K in a few ps. VASP, in r²SCAN+rVV10 without spin, then relaxed each glass's atoms and volume at 0 K. Springs kept the hot anions from pairing. So fast a quench leaves more disorder than a real glass has, and the composition may really crystallise or unmix.", "cell": "Number 6 of 6. One cell's values scatter about the glass's.", "atoms_in_the_cell": {"Ge": 11, "In": 12, "O": 66, "Sn": 11, "Zn": 4}, "structure": {"method": "A learned potential's quench, last relaxed in r²SCAN+rVV10 by our DFT code.", "cubic_cell_side_angstrom": 11.169, "positions_angstrom": {"Ge": [[1.51, 4.89, 9.89], [6.78, 3.41, 7.63], [9.09, 10.07, 6.96], [5.19, 8.27, 5.1], [0.93, 10.04, 2.04], [2.63, 0.79, 5.75], [5.13, 11.11, 10.93], [8.0, 4.51, 1.8], [3.78, 5.46, 0.59], [9.94, 4.16, 7.45], [9.52, 6.29, 4.92]], "In": [[1.37, 7.98, 4.92], [4.81, 2.51, 4.84], [10.91, 7.12, 7.75], [2.09, 3.88, 7.2], [9.52, 0.14, 1.03], [0.52, 5.31, 2.22], [10.64, 11.17, 4.55], [5.81, 8.07, 1.95], [1.86, 0.78, 10.55], [6.33, 5.36, 4.63], [7.36, 6.85, 7.52], [9.86, 1.43, 8.8]], "O": [[1.24, 2.31, 0.62], [5.84, 2.38, 8.61], [10.0, 4.75, 5.6], [8.17, 4.62, 11.08], [0.61, 0.63, 8.86], [9.58, 1.87, 4.61], [8.53, 0.23, 7.88], [6.92, 7.32, 9.52], [10.55, 7.48, 5.7], [2.4, 9.94, 9.72], [9.93, 6.49, 3.22], [4.03, 0.37, 4.79], [0.97, 3.61, 3.43], [5.44, 7.05, 6.49], [5.01, 4.55, 10.93], [6.62, 5.03, 8.28], [2.47, 11.06, 1.97], [1.54, 8.46, 0.93], [7.4, 8.71, 0.76], [11.16, 0.55, 2.54], [2.55, 3.58, 9.3], [8.83, 10.28, 5.22], [2.97, 5.5, 6.29], [6.4, 1.16, 4.18], [4.0, 7.77, 8.97], [0.4, 10.65, 0.32], [5.64, 0.61, 1.3], [0.17, 3.14, 6.84], [7.87, 4.25, 3.68], [7.68, 8.49, 3.33], [2.59, 6.14, 10.54], [6.36, 10.67, 9.78], [5.29, 7.08, 3.79], [0.37, 4.9, 0.03], [8.35, 0.23, 2.74], [10.5, 3.49, 9.14], [9.9, 7.09, 0.35], [3.93, 1.12, 10.37], [6.3, 3.56, 5.95], [1.24, 1.19, 4.76], [10.86, 10.2, 6.7], [9.84, 4.14, 1.84], [8.55, 3.02, 7.54], [0.13, 8.56, 9.15], [9.37, 5.78, 7.98], [4.69, 4.37, 3.97], [2.73, 4.83, 1.79], [1.01, 5.53, 8.34], [9.49, 1.71, 10.87], [0.91, 9.63, 3.81], [10.25, 9.28, 1.87], [3.47, 8.36, 5.46], [1.58, 8.1, 7.1], [7.35, 6.17, 1.9], [9.27, 9.99, 10.46], [7.87, 6.54, 5.47], [3.57, 2.11, 2.91], [7.49, 2.8, 1.66], [4.47, 9.58, 0.39], [8.55, 8.65, 7.87], [6.3, 9.48, 5.64], [4.34, 7.11, 0.85], [5.28, 9.72, 3.21], [1.6, 6.4, 3.67], [2.59, 10.77, 6.95], [3.22, 2.39, 6.3]], "Sn": [[7.56, 9.12, 9.96], [3.47, 7.18, 7.21], [3.16, 8.34, 10.7], [1.6, 1.94, 2.53], [1.21, 10.0, 8.09], [10.86, 8.75, 11.05], [7.99, 2.16, 3.47], [8.82, 7.69, 1.93], [4.32, 0.25, 2.74], [7.17, 10.3, 4.02], [9.93, 3.65, 11.05]], "Zn": [[6.67, 5.47, 10.2], [3.12, 5.3, 3.81], [4.5, 2.94, 9.83], [10.97, 3.16, 4.87]]}}, "density": {"method": "The volume that VASP's r²SCAN+rVV10 gave after the learned potential's quench.", "known_error": "It was 4% from the measured density (root mean square) in 45 oxide glasses and dense films.", "g_per_cm3": 5.72}, "thermal_conductivity": {"method": "Calculated by the harmonic theory of Allen and Feldman, in r²SCAN+rVV10 without spin, by our plane-wave PAW DFT code. That relaxed the cell's atoms again at its volume, to 0.003 eV/Å, and found its force constants by perturbation theory, at 500 eV and Γ. They were interpolated to 4×4×4 wavevectors, with the long-ranged forces of the Born charges. A mode's diffusivity sums its couplings to the others by the heat flux, and we gave that sum's delta function a Gaussian's standard deviation of 1 meV, which is four spacings of the lower half of the modes. The modes have Bose–Einstein statistics, and the structure is frozen at every temperature. Anharmonicity, the long free paths of sound waves, any electrons' heat and a film's interfaces are left out.", "known_error": "It usually reads low, and it failed its check on films. For about 55 bulk oxide glasses at room temperature, it gave a median 0.8 of the measured value, and 0.65 to 1.1 for eight in ten. About a quarter of those were measured as diffusivities, which we multiplied by our own heat capacities. For 19 oxide and nitride films the median was 0.8 too, but that range was 0.5 to 1.6, and it predicted the changes between one laboratory's films no better than assuming none. In–Zn and In–Ga–Zn oxides read 0.45 to 0.75, and no oxide of Hf or Zr could be checked. Other temperatures are nearly unchecked, and the cold values can be much lower still, as Si₃N₄'s was at 100 K.", "at_300_k_w_per_m_k": 0.628, "along_x_y_and_z_at_300_k_w_per_m_k": [0.616, 0.606, 0.662], "by_temperature_w_per_m_k": {"100 K": 0.375, "150 K": 0.478, "200 K": 0.547, "250 K": 0.594, "300 K": 0.628, "400 K": 0.67, "500 K": 0.694, "600 K": 0.709}}, "dielectric_response": {"method": "Perturbation theory in r²SCAN+rVV10 by our DFT code, on a shifted 2×2×2 mesh, with the ions' part from the harmonic modes at Γ. One soft mode can dominate that part in a cell.", "known_error": "These weren't themselves checked against measurements. In 356 oxide cells both constants were a median 2% above those of a method in VASP, whose static constant erred by about 25% against measured oxides. That one was 1.6 to 1.8 times too high for five of nine films with much La or Zr, and only 0.4 to 0.6 of the four highest measured constants, those of Nb₂O₅, SrTa₂O₆, LaLuO₃ and a bismuth borate.", "electronic_dielectric_constant": 3.79, "static_dielectric_constant": 12.6, "mean_born_charges_e": {"Ge": 3.43, "In": 3.31, "O": -1.96, "Sn": 3.89, "Zn": 2.21}}, "run_times": ["r²SCAN+rVV10 relaxation, perturbation theory with a field and Allen–Feldman sums in our DFT code (104 atoms): 794 s on 16 vCPUs (AMD EPYC)."]}